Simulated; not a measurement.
{"formula": "Ba3Hf2ZrO9", "space_group": "P-3m1", "property": "effective masses", "method": {"name": "r²SCAN without spin–orbit coupling or phonons, as the bare bands' conductivity masses, averaged over each edge's carriers at 300 K", "program": "The DFT code and BoltzTraP2 26.3.1", "known_error": "In our tests against HSE06 with spin–orbit coupling, r²SCAN's mean masses were 8% off for the electrons of 12 semiconductors and 13% off for the holes of nine, which were mostly too light."}, "notes": ["A carrier's mass is the harmonic mean over directions.", "The distance to the next band is the least at one k-point, among the states within 0.1 eV of the edge.", "The remaining notes are on the crystal's structure and ground state.", "The gap in r²SCAN is typically 20 to 30% too narrow, by our tests."], "values": {"electron_mass_mₑ": 0.54, "electron_masses_by_direction_mₑ": {"in the ab plane": 0.54, "along c": 0.55}, "electron_density_of_states_mass_mₑ": 1.5, "effective_density_of_conduction_states_at_300_K_per_cm3": 4.4e+19, "conduction_bottom_at": "Γ", "distance_to_the_next_conduction_band_eV": 0.0, "hole_mass_mₑ": 2.1, "hole_masses_by_direction_mₑ": {"in the ab plane": 2.1, "along c": 2.1}, "hole_density_of_states_mass_mₑ": 6.9, "effective_density_of_valence_states_at_300_K_per_cm3": 4.5e+20, "valence_top_at": "A", "distance_to_the_next_valence_band_eV": 0.0}, "structure": {"cell": {"a": 5.92, "c": 7.251}, "sites": [["Ba", "1a", 0, 0, 0], ["Ba", "2d", "1/3", "2/3", 0.3336], ["Hf", "2d", "1/3", "2/3", 0.8344], ["Zr", "1b", 0, 0, 0.5], ["O", "3e", 0.5, 0, 0], ["O", "6i", 0.1674, 0.8326, 0.6676]], "relaxed_in": "r²SCAN", "starting_structure": "a calculated one from the Alexandria database"}, "ground_state": {"method": "r²SCAN", "program": "dft", "energy_above_hull_meV_per_atom": 0, "magnetic_order": "none"}, "notes_on_the_results": {"notes": ["Three bands meet at the conduction bottom.", "Three bands meet at the valence top."]}, "run_times": {"this_property": ["r²SCAN single point with band energies (15 atoms, 4×4×4 k-mesh, bands at 38 k-points): 18 s on 4 vCPUs (AMD EPYC).", "r²SCAN single point with band energies, 5 runs (15 atoms, 4×4×4 k-mesh): from 11 s to 22 s (both of those: bands at 320 k-points) on 16 vCPUs (AMD EPYC), summing to 83 s.", "BoltzTraP2, band interpolation and Boltzmann transport (15 atoms, 12 bands, 744 irreducible k-points): 31 s on 4 vCPUs (AMD EPYC).", "Together these used 25 vCPU-minutes."]}}